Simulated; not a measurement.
{"formula": "MgNb2Co3Sb3", "space_group": "Cc", "property": "electric field gradients and quadrupole couplings", "method": {"name": "r²SCAN", "program": "dft", "known_error": "In our tests on 74 crystals, 83 quadrupole couplings of various elements lay typically 10% from the measured ones, and within 25% four times in five, though small ones can be far off."}, "notes": ["The gradients are for atoms at rest. Vzz is the tensor's principal value of largest size. A coupling is the size of eQVzz/h, for the isotope's tabulated quadrupole moment Q (Stone, IAEA, INDC(NDS)-0833, 2021). A site's number counts its element's sites in the structure's order.", "Spin–orbit coupling is left out, which can move the gradients at and beside Sb. In our tests it moved some heavy elements' by next to nothing, and Bi's in Bi₂Se₃ by over half."], "caution": "The crystal's structure or ground state is in some doubt; see the notes after the results.", "structure": {"cell": {"a": 7.275, "b": 12.602, "c": 7.273, "beta": 109.48}, "sites": [["Mg", "4a", 0, 0.0851, 0], ["Nb", "4a", 0.0005, 0.251, 0.5056], ["Nb", "4a", 0.0061, 0.4167, 0.0054], ["Co", "4a", 0.364, 0.4067, 0.1144], ["Co", "4a", 0.3718, 0.2411, 0.6361], ["Co", "4a", 0.3947, 0.0834, 0.1361], ["Sb", "4a", 0.2441, 0.0792, 0.755], ["Sb", "4a", 0.2502, 0.2475, 0.2569], ["Sb", "4a", 0.2619, 0.4189, 0.7494]], "relaxed_in": "r²SCAN", "starting_structure": "a calculated one from the Open Quantum Materials Database"}, "values": {"sites": {"Mg": {"Vzz_1e21_V_per_m2": -0.27, "asymmetry": 0.43, "isotope": "25Mg", "quadrupole_coupling_size_MHz": 1.28, "highest_NQR_line_MHz": 0.37}, "Nb1": {"Vzz_1e21_V_per_m2": -0.93, "asymmetry": 0.14, "isotope": "93Nb", "quadrupole_coupling_size_MHz": 7.17, "highest_NQR_line_MHz": 1.19}, "Nb2": {"Vzz_1e21_V_per_m2": -1.13, "asymmetry": 0.51, "isotope": "93Nb", "quadrupole_coupling_size_MHz": 8.78, "highest_NQR_line_MHz": 1.43}, "Co1": {"Vzz_1e21_V_per_m2": 4.0, "asymmetry": 0.66, "isotope": "59Co", "quadrupole_coupling_size_MHz": 40.6, "highest_NQR_line_MHz": 8.3}, "Co2": {"Vzz_1e21_V_per_m2": -2.76, "asymmetry": 0.29, "isotope": "59Co", "quadrupole_coupling_size_MHz": 28.0, "highest_NQR_line_MHz": 5.95}, "Co3": {"Vzz_1e21_V_per_m2": -2.38, "asymmetry": 0.02, "isotope": "59Co", "quadrupole_coupling_size_MHz": 24.2, "highest_NQR_line_MHz": 5.19}, "Sb1": {"Vzz_1e21_V_per_m2": -4.35, "asymmetry": 0.5, "Vzz_axis": "at 89° to its shortest bond (to Co)", "isotope": "121Sb", "quadrupole_coupling_size_MHz": 57.1, "highest_NQR_line_MHz": 16.4}, "Sb2": {"Vzz_1e21_V_per_m2": 5.41, "asymmetry": 0.4, "Vzz_axis": "at 66° to its shortest bond (to Co)", "isotope": "121Sb", "quadrupole_coupling_size_MHz": 71.0, "highest_NQR_line_MHz": 20.7}, "Sb3": {"Vzz_1e21_V_per_m2": -5.04, "asymmetry": 0.59, "Vzz_axis": "at 37° to its shortest bond (to Co)", "isotope": "121Sb", "quadrupole_coupling_size_MHz": 66.2, "highest_NQR_line_MHz": 18.7}}}, "ground_state": {"method": "r²SCAN", "program": "dft", "energy_above_hull_meV_per_atom": 0, "magnetic_order": "none"}, "notes_on_the_results": {"notes": ["By Löwdin's projections, Sb1's p orbital along the axis of Vzz holds 1.30 electrons, and the two across it 1.28 each on average; Sb2's p orbital along the axis of Vzz holds 1.33 electrons, and the two across it 1.26 each on average; Sb3's p orbital along the axis of Vzz holds 1.28 electrons, and the two across it 1.28 each on average. These counts move charge from anions to cations, so they compare only between sites with like neighbours, and to about 0.03 electron. In our tests an imbalance of under 0.2 electron followed the gradient poorly.", "The remaining notes are on the crystal's structure and ground state.", "Without spin–orbit coupling, a narrow gap in r²SCAN of a compound of Sb, Te, Hg or Tl can be too wide as well as too narrow."]}, "run_times": {"this_property": ["r²SCAN single point with electric field gradients (18 atoms, 5×5×5 k-mesh): 33 s on 16 vCPUs (AMD EPYC).", "r²SCAN single point (18 atoms, 5×5×5 k-mesh): 41 s on 16 vCPUs (AMD EPYC).", "Together these used 20 vCPU-minutes."]}}